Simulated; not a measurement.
{"formula": "W8Mo", "space_group": "I4/mmm", "property": "orbital make-up of the electronic states", "method": {"name": "r²SCAN, with Löwdin's projections of the states", "program": "our DFT code", "known_error": "In our tests on 61 crystals, our DFT code and VASP agreed within 0.05 eV on a centre and 1 point on a share nine times in ten, but another choice of orbitals often changes a share by 10 to 60% of itself, and typically moves a centre by 0.1 eV, or by 0.3 for an early metal's d and 0.7 for a metal's p."}, "notes": ["Our DFT code projects the states on free atoms' orbitals, made orthogonal by Löwdin's method, and our own script averages over energy, so counts and shares are approximate.", "A shell's centre is the mean energy of the middle 80% of its filled states, over all its element's atoms, and its marks are the means around their 10% and 90% points. Its count includes its share of the bonds, so a formally empty shell has one too.", "Energies are from the Fermi level, and states are counted down to −17 eV. A shell may have gaps between its marks, so its centre is a mean and needn't be a level. Weight in a distant band can pull a mark far out, and the centre too.", "Densities of states are of both spins, and are converged to about 5%, except beside narrow peaks and in dips. Those at the Fermi level are averaged over about 0.1 eV, so beside a steep edge they take in its tail.", "The rest of the states lies in shells that aren't named, such as most elements' outer s, or in no orbital, as between the atoms. Most metals' empty p shells aren't projected on, so their neighbours' counts and shares take in part of that weight.", "These states are calculated without spin–orbit coupling, which would split W 5d."], "structure": {"cell": {"a": 9.503, "c": 3.167}, "sites": [["W", "8h", 0.3334, 0.3334, 0], ["W", "8i", 0.3333, 0, 0], ["Mo", "2a", 0, 0, 0]], "relaxed_in": "r²SCAN", "starting_structure": "a calculated one from the Alexandria database"}, "values": {"filled_shells": {"W 5d": {"electrons_per_atom": 4.9, "centre_eV": -3.25, "lower_mark_eV": -5.5, "upper_mark_eV": -1.3}, "Mo 4d": {"electrons_per_atom": 5.2, "centre_eV": -3.14, "lower_mark_eV": -5.3, "upper_mark_eV": -1.3}}, "states_at_the_fermi_level_per_eV_per_atom": 0.39, "mean_states_per_eV_per_atom_in_ranges_from_the_fermi_level": {"−1.5 to 0 eV": 0.44, "−0.3 to 0 eV": 0.37, "0 to 0.3 eV": 0.48, "0 to 1.5 eV": 0.69}, "shares_at_the_fermi_level_percent": {"W 5d": 74, "Mo 4d": 11, "the rest": 14}, "states_at_the_fermi_level_per_eV_per_atom_of_its_element": {"W 5d": 0.33, "Mo 4d": 0.4}}, "ground_state": {"method": "r²SCAN", "program": "our DFT code", "energy_above_hull_meV_per_atom": 8, "magnetic_order": "none"}, "notes_on_the_results": {"notes": ["Within 1.5 eV of the Fermi level the density of states, per eV and atom and averaged over about 0.1 eV, is highest (0.94) at the lower end of that range. Within 1.5 eV of the Fermi level it is lowest (0.35) at −0.45 eV."]}, "run_times": {"this_property": ["Our DFT code, r²SCAN single point with density of states (9 atoms, 12×12×12 k-mesh, 22×22×22 k-mesh for the density of states): 49 s on 16 vCPUs (AMD EPYC)."]}}